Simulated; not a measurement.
{"formula": "TiVW2", "space_group": "Immm", "property": "orbital make-up of the electronic states", "method": {"name": "r²SCAN, with Löwdin's projections of the states", "program": "our DFT code", "known_error": "In our tests on 61 crystals, our DFT code and VASP agreed within 0.05 eV on a centre and 1 point on a share nine times in ten, but another choice of orbitals often changes a share by 10 to 60% of itself, and typically moves a centre by 0.1 eV, or by 0.3 for an early metal's d and 0.7 for a metal's p."}, "notes": ["Our DFT code projects the states on free atoms' orbitals, made orthogonal by Löwdin's method, and our own script averages over energy, so counts and shares are approximate.", "A shell's centre is the mean energy of the middle 80% of its filled states, over all its element's atoms, and its marks are the means around their 10% and 90% points. Its count includes its share of the bonds, so a formally empty shell has one too.", "Energies are from the Fermi level, and states are counted down to −17 eV. A shell may have gaps between its marks, so its centre is a mean and needn't be a level. Weight in a distant band can pull a mark far out, and the centre too.", "Densities of states are of both spins, and are converged to about 5%, except beside narrow peaks and in dips. Those at the Fermi level are averaged over about 0.1 eV, so beside a steep edge they take in its tail.", "The rest of the states lies in shells that aren't named, such as most elements' outer s, or in no orbital, as between the atoms. Most metals' empty p shells aren't projected on, so their neighbours' counts and shares take in part of that weight.", "These states are calculated without spin–orbit coupling, which would split W 5d."], "caution": "The crystal's structure or ground state is in some doubt; see the notes after the results.", "values": {"filled_shells": {"Ti 3d": {"electrons_per_atom": 2.9, "centre_eV": -1.66, "lower_mark_eV": -3.8, "upper_mark_eV": -0.3}, "V 3d": {"electrons_per_atom": 3.9, "centre_eV": -1.51, "lower_mark_eV": -3.5, "upper_mark_eV": -0.4}, "W 5d": {"electrons_per_atom": 5.1, "centre_eV": -2.34, "lower_mark_eV": -4.2, "upper_mark_eV": -0.8}}, "states_at_the_fermi_level_per_eV_per_atom": 0.97, "mean_states_per_eV_per_atom_in_ranges_from_the_fermi_level": {"−1.5 to 0 eV": 1.25, "−0.3 to 0 eV": 0.87, "0 to 0.3 eV": 1.11, "0 to 1.5 eV": 0.63}, "shares_at_the_fermi_level_percent": {"Ti 3d": 30, "V 3d": 29, "W 5d": 26, "the rest": 15}, "states_at_the_fermi_level_per_eV_per_atom_of_its_element": {"Ti 3d": 1.17, "V 3d": 1.1, "W 5d": 0.5}}, "structure": {"cell": {"a": 3.124, "b": 4.47, "c": 8.811}, "sites": [["Ti", "2a", 0, 0, 0], ["V", "2c", 0.5, 0.5, 0], ["W", "4j", 0.5, 0, 0.2565]], "relaxed_in": "r²SCAN", "starting_structure": "a calculated one, made by putting other elements into a structure from the Materials Project or the Crystallography Open Database and relaxing it with the learned potential PET-OMat"}, "ground_state": {"method": "r²SCAN", "program": "our DFT code", "energy_above_hull_meV_per_atom": 41, "magnetic_order": "antiferromagnetic"}, "notes_on_the_results": {"notes": ["Within 1.5 eV of the Fermi level the density of states, per eV and atom and averaged over about 0.1 eV, is highest (1.65) at −1.25 eV. It stays above half of that from −2.33 to +0.38 eV, which reaches beyond those 1.5 eV. Within 1.5 eV of the Fermi level it is lowest (0.35) at +0.65 eV.", "The remaining notes are on the crystal's structure and ground state.", "Another structure of this formula, one from OQMD in space group F-43m, lies 13 meV per atom below the crystal.", "Only some starts reach its moments, and DFT often gives such a metal moments that the real one lacks, so this one's may not be real."]}, "run_times": {"this_property": ["Our DFT code, r²SCAN single point with density of states (8 atoms, 448 k-points, 2,925-point k-mesh for the density of states, spin-polarised): 54 s on 16 vCPUs (AMD EPYC)."]}}